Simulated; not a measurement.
{"material": "amorphous Ge₂₂Sb₁₄Sn₅Se₅₉", "nominal_atomic_percent": {"Ge": 22.0, "Sb": 14.0, "Se": 59.0, "Sn": 5.0}, "how_its_cells_were_made": "A learned potential (a NEP) cooled 6 melts of about 100 atoms (starting temperature 1200 K) at 0.7 K/ps, under 0.3 GPa, and another, PET-MAD, annealed them. VASP, in r²SCAN+rVV10 without spin, then relaxed each glass's atoms and volume at 0 K. The melts were cooled under a load, which was chosen to bring six trial glasses near their measured densities. So fast a quench leaves more disorder than a real glass has, and the composition may really crystallise or unmix.", "cell": "Number 3 of 6. One cell's values scatter about the glass's.", "atoms_in_the_cell": {"Ge": 22, "Sb": 14, "Se": 59, "Sn": 5}, "structure": {"method": "A learned potential's quench, last relaxed in r²SCAN+rVV10 by our DFT code.", "cubic_cell_side_angstrom": 14.412, "positions_angstrom": {"Ge": [[8.08, 3.86, 0.73], [5.33, 2.05, 0.04], [12.8, 5.52, 9.64], [0.85, 7.55, 13.35], [4.02, 7.43, 5.77], [12.59, 6.34, 3.05], [1.41, 3.4, 10.29], [2.34, 0.19, 0.32], [2.75, 12.09, 10.53], [13.88, 12.22, 2.95], [4.33, 9.04, 12.26], [7.9, 13.37, 0.19], [6.86, 12.14, 4.47], [10.04, 7.46, 1.27], [11.7, 6.66, 6.98], [9.24, 12.55, 11.38], [1.63, 0.09, 12.23], [3.38, 5.11, 13.27], [11.49, 13.62, 8.63], [9.2, 12.93, 2.36], [1.89, 0.21, 4.38], [6.68, 3.3, 7.62]], "Sb": [[3.62, 11.56, 2.78], [1.05, 5.79, 5.94], [6.33, 13.95, 7.92], [9.97, 10.39, 3.38], [12.13, 5.88, 13.43], [10.39, 10.56, 7.99], [9.55, 4.03, 5.97], [4.73, 6.56, 9.16], [0.45, 0.37, 8.82], [0.52, 3.32, 2.85], [0.06, 11.26, 6.22], [3.6, 7.17, 1.24], [11.8, 0.34, 14.32], [2.13, 11.85, 0.16]], "Se": [[6.65, 2.05, 2.04], [9.27, 10.41, 10.31], [4.64, 14.33, 13.83], [12.51, 2.77, 0.5], [9.64, 12.95, 7.37], [0.6, 12.33, 11.5], [14.33, 1.78, 11.31], [3.4, 3.33, 0.67], [6.81, 5.01, 9.27], [3.86, 14.12, 3.21], [3.24, 14.4, 10.35], [8.31, 9.04, 1.75], [1.49, 2.62, 8.06], [0.94, 5.21, 13.73], [11.06, 14.1, 10.94], [4.94, 1.74, 7.92], [9.54, 11.79, 13.58], [2.86, 10.74, 8.64], [5.99, 7.77, 11.13], [5.02, 9.07, 0.1], [12.42, 4.45, 7.54], [12.3, 7.76, 9.01], [3.69, 5.14, 6.23], [11.35, 14.13, 2.42], [10.04, 5.77, 2.99], [12.91, 7.68, 5.24], [13.92, 11.69, 0.64], [5.11, 12.4, 6.05], [1.07, 10.71, 3.83], [0.05, 0.13, 2.94], [8.19, 10.31, 5.29], [7.32, 13.9, 11.08], [2.2, 2.52, 4.75], [12.13, 8.43, 1.5], [6.66, 3.37, 12.99], [12.79, 3.46, 4.3], [12.58, 0.98, 7.62], [5.73, 8.16, 7.22], [13.17, 8.07, 12.38], [11.49, 4.5, 11.27], [4.65, 8.27, 3.59], [1.64, 13.45, 6.48], [9.32, 1.11, 14.1], [8.88, 2.44, 7.94], [0.71, 5.65, 10.05], [6.53, 5.79, 1.47], [6.27, 11.6, 2.22], [3.56, 3.62, 11.23], [1.88, 8.22, 6.35], [9.35, 6.49, 6.82], [2.17, 8.39, 11.53], [1.35, 8.56, 1.03], [7.0, 4.15, 5.35], [8.25, 14.02, 4.3], [1.31, 5.78, 3.33], [9.6, 6.58, 13.53], [4.67, 11.39, 11.82], [12.4, 12.12, 4.89], [12.73, 11.58, 8.82]], "Sn": [[4.96, 4.07, 2.94], [5.55, 11.08, 8.67], [7.42, 7.17, 3.75], [8.74, 1.78, 11.47], [10.8, 2.74, 2.58]]}}, "density": {"method": "The volume that VASP's r²SCAN+rVV10 gave after the learned potential's quench.", "known_error": "It was about 4% under the measured density in 32 chalcogenide glasses and films.", "g_per_cm3": 4.75}, "thermal_conductivity": {"method": "Calculated by the harmonic theory of Allen and Feldman, in r²SCAN+rVV10 without spin, by our plane-wave PAW DFT code. That relaxed the cell's atoms again at its volume, to 0.003 eV/Å, and found its force constants by perturbation theory, at 300 eV and Γ. They were interpolated to 4×4×4 wavevectors, with the long-ranged forces of the Born charges. A mode's diffusivity sums its couplings to the others by the heat flux, and we gave that sum's delta function a Gaussian's standard deviation of 0.37 meV, which is four spacings of the lower half of the modes. The modes have Bose–Einstein statistics, and the structure is frozen at every temperature. Anharmonicity, the long free paths of sound waves, any electrons' heat and a film's interfaces are left out.", "known_error": "It usually reads low, and it failed its check on changes. For about 35 chalcogenide glasses and films at room temperature, it gave a median of about 0.75 of the measured value, and 0.6 to 1.15 for eight in ten. Most bulk selenides read about 0.7, as did Ge₂Sb₂Te₅, the best-measured film, while one laboratory's films and two Te-rich glasses mostly read high. It followed the changes among bulk Ge–Ga–Se glasses, but among like tellurides it did worse than assuming none. Other temperatures are unchecked, and many such glasses soften or crystallise below 600 K.", "at_300_k_w_per_m_k": 0.151, "along_x_y_and_z_at_300_k_w_per_m_k": [0.155, 0.134, 0.163], "by_temperature_w_per_m_k": {"100 K": 0.136, "150 K": 0.144, "200 K": 0.148, "250 K": 0.15, "300 K": 0.151, "400 K": 0.152, "500 K": 0.152, "600 K": 0.152}}, "dielectric_response": {"method": "Perturbation theory in r²SCAN+rVV10 by our DFT code, on one shifted k-point, with the ions' part from the harmonic modes at Γ. One soft mode can dominate that part in a cell.", "known_error": "These weren't checked against measurements, and defect levels in a quenched cell's gap can inflate them. In 99 chalcogenide cells the electronic constant was a median 6% above that of a method in VASP, and the static one 9%. In this cell, the program warned that the k-points may be too few for this response.", "electronic_dielectric_constant": 8.84, "static_dielectric_constant": 19.0, "mean_born_charges_e": {"Ge": 2.33, "Sb": 2.68, "Se": -1.76, "Sn": 2.99}}, "run_times": ["r²SCAN+rVV10 relaxation, perturbation theory with a field and Allen–Feldman sums in our DFT code (100 atoms): 1,176 s on 16 vCPUs (AMD EPYC)."]}